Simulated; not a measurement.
{"formula": "CePd2Sn2", "space_group": "P2_1/m", "property": "Bader charges", "method": {"name": "r²SCAN, with Bader's analysis of the density", "program": "our DFT code", "known_error": "In our tests on over 100 crystals, our DFT code's and VASP's mean charges of an element differed by 0.01 e in the median, and by about 0.3 e at most, in perchlorates, where our DFT code's match a calculation with all the electrons."}, "notes": ["Sites are numbered by element in the order of the structure's list, and are given only where an element's atoms differ by 0.05 e or more.", "A Bader charge is not an oxidation state: in a salt it's usually smaller, and in an alloy it also counts how the atoms share the space.", "Our own script averages the atoms' charges, and gives any maximum of the density on a bond between two like atoms of a non-metal or metalloid to those atoms.", "Electrons between the atoms, as in an electride, count as an atom's unless the density has a maximum there.", "The values leave out spin–orbit coupling.", "The remaining notes are on the crystal's structure and ground state.", "r²SCAN leaves the 4f electron of trivalent Ce at the Fermi level, which can make an insulator a metal. A partly filled 4f shell has several states in r²SCAN, and a calculation can end in one that is up to 0.1 eV per atom above the lowest.", "r²SCAN can give a metal moments that are too large, or that the real one lacks, and can choose the wrong order."], "caution": "The crystal's structure or ground state is in some doubt; see the notes after the results.", "values": {"mean_charges_e": {"Ce": 1.58, "Pd": -0.93, "Sn": 0.14}, "charges_of_unlike_sites_e": {"Pd1": -1.05, "Pd2": -0.82}, "mean_basin_volumes_Å3": {"Ce": 22.9, "Pd": 22.4, "Sn": 22.4}}, "structure": {"cell": {"a": 4.64, "b": 4.617, "c": 10.503, "beta": 91.29}, "sites": [["Ce", "2e", 0.239, 0.25, 0.2446], ["Pd", "2e", 0.2558, 0.25, 0.6289], ["Pd", "2e", 0.7889, 0.25, 0.001], ["Sn", "2e", 0.2798, 0.25, 0.8767], ["Sn", "2e", 0.7499, 0.25, 0.5004]], "relaxed_in": "r²SCAN", "starting_structure": "a calculated one from the Materials Project"}, "ground_state": {"method": "r²SCAN", "program": "our DFT code", "energy_above_hull_meV_per_atom": 0, "magnetic_order": "antiferromagnetic", "kind_of_order_is_decided_in_this_method": false}, "notes_on_the_results": {"notes": ["The remaining notes are on the crystal's structure and ground state.", "The crystal's relaxation began in space group P4/nmm with 10 atoms in the primitive cell, and didn't keep that symmetry.", "The magnetic order is undecided, since the lowest states are too close to rank with confidence."]}, "run_times": {"this_property": ["Our DFT code, r²SCAN single point with Bader charges (20 atoms, 192 k-points, spin-polarised): 2.5 min on 16 vCPUs (AMD EPYC)."]}}